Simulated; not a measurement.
{"material": "amorphous Zr₄₆Hf₃₇Al₁₇ oxide", "family": "amorphous high-κ oxides", "design": {"base": "Zr", "second": "Hf", "second_percent": 37, "third": "Al", "third_percent": 17, "fourth": null, "fourth_percent": 0, "nitrogen": 0}, "nominal_atomic_percent": {"Al": 5.83, "Hf": 12.69, "O": 65.69, "Zr": 15.78}, "method": "One cell of this glass, which learned potentials quenched from the melt and DFT then relaxed. One cell's values scatter about the glass's. Springs kept the hot anions from pairing. So fast a quench leaves more disorder than a real glass has, and the composition may really crystallise or unmix. VASP then calculated the cells in r²SCAN+rVV10 at one k-point, without spin. A cell counts as relaxed if no force is over 0.15 eV/Å. A learned potential proposes how the ions follow a strain or a field, and directions in which it slides are pinned. That can leave one cell's modulus a fifth too high. The moduli are Voigt's averages, an upper bound. Neighbours are counted within 1.32 times the cation's usual distance to its three nearest anions, and their means are over the cations. The mean bond length averages each kind of bond's median. The formation energy is from the elements' crystals and molecules, whose runs had their own cutoff and k-meshes, with no correction. The electrons' responses are plain r²SCAN's. The spectrum is of independent electrons on a finer mesh, with the empty bands raised by HSE06's shift. Tauc's line is fitted where α is 30,000 to 200,000 per cm, and no gap is given where it ends well below the cells' lowest transitions. The index is at 633 nm, from ε∞ in a finite field, with that spectrum's dispersion.", "check_against_measurements": {"summary": "Against measurements on dense films and bulk glasses of oxides and oxynitrides, this method's mean error, and its root-mean-square error in a change, were: density 1% low and 5% (45 cases); Young's modulus 18% low and 21% (29 cases); index 1% high and 3% (34 cases); dielectric constant κ 3% low and 37% (76 cases); Tauc gap 13% low and 23% (31 cases, and 1 with no value). Over amorphous materials of all sorts, they were 1% high and 2% for 50 bond lengths, and 1% high and 13% for 53 coordination numbers. No formation energy or thermal conductivity was compared.", "properties": {"density": {"bar": "met", "least_change_taken_as_resolved": "12%"}, "Young's modulus": {"bar": "missed, with an error in a change of 21% (23% among films), against a bar of 11% and 64% for predicting no change", "least_change_taken_as_resolved": "26%"}, "refractive index": {"bar": "missed, with an error in a change of 4.1% among films, against a bar of 3.5% and 19% for predicting no change", "least_change_taken_as_resolved": "7%"}, "dielectric constant κ": {"bar": "missed, with an error in a change of 37% (45% among films), against a bar of 15% and 90% for predicting no change", "least_change_taken_as_resolved": "57%"}, "Tauc gap": {"bar": "missed, with an error in a change of 23%, against a bar of 9% and 39% for predicting no change", "least_change_taken_as_resolved": "26%"}, "mean bond length": {"bar": "missed, with an error in a change of 2.7% among films, against a bar of 2% and 22% for predicting no change", "least_change_taken_as_resolved": "4%"}, "mean coordination number": {"bar": "missed, with an error in a change of 13% (15% among films), against a bar of 10% and 69% for predicting no change", "least_change_taken_as_resolved": "17%"}}}, "known_limit": "In the comparison with measurements, five of nine films with much La or Zr had a calculated κ of 1.6 to 1.8 times the measured one, though two of LaLuO₃ had a third too little. So a rise in κ that comes from adding either may not be real.", "atoms_in_the_cell": {"Al": 6, "Hf": 13, "O": 67, "Zr": 16}, "density_g_per_cm3": 6.73, "youngs_modulus_gpa": 156.911, "mean_coordination": 6.286, "mean_bond_length_angstrom": 2.095, "formation_energy_ev_per_atom": -3.617, "bulk_modulus_gpa": 118.495, "shear_modulus_gpa": 61.327, "failures": [], "structure_from_the_learned_potential": {"cubic_cell_side_angstrom": 10.73, "positions_angstrom": {"Al": [[9.255, 0.855, 2.731], [6.649, 3.637, 2.893], [0.415, 8.996, 2.311], [1.335, 0.728, 1.069], [5.217, 1.39, 6.906], [0.244, 6.502, 1.454]], "Hf": [[3.521, 6.471, 7.298], [2.051, 3.769, 2.686], [4.307, 1.894, 0.894], [4.639, 8.144, 4.8], [3.937, 3.791, 5.382], [0.025, 1.885, 5.677], [5.14, 10.305, 9.292], [3.202, 0.837, 4.074], [0.711, 4.648, 7.571], [8.51, 5.458, 9.675], [0.27, 7.884, 9.371], [5.872, 7.37, 10.334], [8.357, 2.792, 7.752]], "O": [[1.176, 2.604, 7.267], [10.335, 8.273, 0.869], [9.395, 6.869, 8.654], [0.713, 7.421, 2.966], [5.752, 8.864, 1.19], [7.962, 0.127, 1.297], [4.947, 5.212, 6.555], [10.334, 1.133, 1.199], [3.015, 5.26, 3.961], [4.041, 2.95, 7.298], [1.374, 0.443, 5.359], [2.38, 2.728, 4.475], [1.788, 9.874, 1.722], [9.679, 3.589, 6.236], [8.904, 1.559, 9.4], [8.004, 0.2, 3.914], [6.481, 2.68, 7.014], [4.161, 2.792, 9.798], [4.669, 0.473, 2.643], [6.392, 0.206, 7.695], [10.214, 2.082, 3.774], [0.109, 5.958, 10.5], [8.947, 3.776, 0.477], [4.281, 6.593, 0.63], [1.419, 1.344, 10.127], [7.742, 4.872, 7.413], [1.879, 5.646, 1.618], [6.195, 9.276, 4.467], [2.316, 4.935, 6.353], [3.692, 3.907, 1.52], [5.228, 3.9, 3.88], [7.814, 7.025, 0.423], [8.429, 7.065, 4.654], [3.68, 10.714, 0.078], [4.765, 7.911, 6.778], [3.697, 7.855, 2.84], [5.988, 2.64, 1.549], [10.182, 10.075, 3.215], [1.589, 3.89, 9.434], [0.427, 4.629, 3.816], [8.113, 2.444, 2.452], [6.999, 9.14, 9.533], [0.557, 3.489, 1.371], [8.034, 8.569, 2.573], [2.567, 7.448, 5.649], [9.589, 9.493, 9.511], [7.144, 3.433, 9.453], [3.987, 5.453, 9.003], [5.979, 0.975, 10.446], [1.615, 6.377, 8.408], [8.512, 9.137, 6.555], [4.373, 8.472, 9.587], [10.547, 5.963, 6.197], [0.128, 8.462, 5.204], [7.987, 4.538, 3.933], [1.194, 9.066, 7.996], [2.453, 1.685, 2.098], [6.525, 5.884, 9.257], [2.009, 7.75, 10.654], [6.424, 5.169, 1.87], [9.469, 5.832, 2.154], [4.586, 1.588, 5.261], [9.274, 1.083, 6.818], [3.375, 9.766, 4.894], [5.769, 6.679, 3.83], [9.799, 4.001, 8.78], [3.889, 0.497, 7.926]], "Zr": [[8.855, 9.095, 4.595], [7.572, 2.072, 0.34], [8.414, 9.033, 0.423], [1.134, 6.374, 4.665], [7.635, 6.557, 2.758], [8.326, 10.254, 8.051], [9.641, 3.826, 2.589], [1.631, 9.293, 6.114], [10.622, 2.794, 10.31], [8.649, 5.362, 5.745], [4.447, 5.766, 2.535], [3.488, 8.753, 0.969], [5.551, 4.193, 8.33], [2.702, 2.058, 8.632], [2.407, 5.675, 10.375], [6.437, 10.192, 2.745]]}}, "structure_relaxed_by_dft": {"cubic_cell_side_angstrom": 10.735, "positions_angstrom": {"Al": [[9.268, 0.855, 2.733], [6.646, 3.64, 2.895], [0.428, 8.988, 2.329], [1.338, 0.72, 1.066], [5.222, 1.403, 6.914], [0.246, 6.501, 1.457]], "Hf": [[3.522, 6.491, 7.312], [2.038, 3.758, 2.688], [4.308, 1.895, 0.903], [4.639, 8.149, 4.795], [3.927, 3.797, 5.39], [0.028, 1.904, 5.673], [5.138, 10.308, 9.295], [3.196, 0.841, 4.079], [0.709, 4.664, 7.584], [8.531, 5.45, 9.682], [0.276, 7.878, 9.375], [5.876, 7.372, 10.343], [8.355, 2.782, 7.741]], "O": [[1.174, 2.623, 7.263], [10.352, 8.267, 0.881], [9.412, 6.853, 8.644], [0.727, 7.409, 2.967], [5.75, 8.856, 1.201], [7.974, 0.124, 1.291], [4.935, 5.239, 6.543], [10.339, 1.134, 1.193], [3.006, 5.245, 3.966], [4.043, 2.973, 7.308], [1.372, 0.446, 5.367], [2.366, 2.726, 4.483], [1.794, 9.877, 1.732], [9.659, 3.585, 6.219], [8.901, 1.537, 9.394], [8.015, 0.207, 3.913], [6.478, 2.702, 6.993], [4.157, 2.793, 9.815], [4.667, 0.487, 2.648], [6.411, 0.245, 7.72], [10.228, 2.086, 3.76], [0.094, 5.952, 10.506], [8.946, 3.777, 0.469], [4.283, 6.598, 0.63], [1.432, 1.35, 10.135], [7.736, 4.871, 7.425], [1.876, 5.629, 1.614], [6.193, 9.288, 4.451], [2.31, 4.949, 6.363], [3.692, 3.902, 1.53], [5.224, 3.901, 3.882], [7.82, 7.033, 0.421], [8.431, 7.071, 4.655], [3.684, 10.704, 0.08], [4.764, 7.936, 6.781], [3.683, 7.841, 2.843], [5.992, 2.657, 1.542], [10.192, 10.078, 3.216], [1.594, 3.893, 9.437], [0.422, 4.624, 3.814], [8.117, 2.438, 2.449], [7.004, 9.156, 9.558], [0.55, 3.486, 1.363], [8.038, 8.576, 2.572], [2.579, 7.446, 5.643], [9.605, 9.473, 9.517], [7.159, 3.424, 9.443], [4.002, 5.465, 9.008], [5.967, 0.97, 10.472], [1.616, 6.375, 8.422], [8.526, 9.17, 6.562], [4.377, 8.469, 9.583], [10.545, 5.957, 6.2], [0.133, 8.461, 5.201], [7.979, 4.544, 3.92], [1.222, 9.041, 7.999], [2.443, 1.682, 2.101], [6.542, 5.88, 9.273], [2.007, 7.739, 10.664], [6.422, 5.171, 1.867], [9.473, 5.836, 2.157], [4.571, 1.596, 5.276], [9.302, 1.085, 6.83], [3.373, 9.768, 4.881], [5.766, 6.69, 3.824], [9.803, 3.984, 8.773], [3.9, 0.514, 7.933]], "Zr": [[8.858, 9.103, 4.604], [7.566, 2.065, 0.333], [8.431, 9.029, 0.439], [1.135, 6.361, 4.675], [7.632, 6.562, 2.759], [8.344, 10.272, 8.08], [9.635, 3.829, 2.582], [1.642, 9.297, 6.107], [10.624, 2.785, 10.314], [8.638, 5.371, 5.75], [4.437, 5.758, 2.535], [3.486, 8.746, 0.973], [5.575, 4.219, 8.322], [2.704, 2.082, 8.632], [2.42, 5.664, 10.379], [6.442, 10.212, 2.738]]}}, "run_times": ["melt and quench on the learned potential PET-MAD-S 1.6 (with VASP's single points, to correct its pressure), 6 runs (99 to 102 atoms): 5,903 to 8,312 s each on 4 vCPUs (AMD EPYC).", "r²SCAN+rVV10 relaxation in VASP, 6 runs (99 to 102 atoms): 367 to 534 s each on 16 vCPUs (AMD EPYC, Intel Xeon).", "r²SCAN response to a field in VASP, 4 runs (102 atoms): 1,398 to 4,312 s each on 16 vCPUs (AMD EPYC, Intel Xeon).", "r²SCAN+rVV10 force constants in VASP, 4 runs (102 atoms): 508 to 913 s each on 16 vCPUs (AMD EPYC, Intel Xeon).", "r²SCAN+rVV10 elastic constants in VASP, 6 runs (99 to 102 atoms): 776 to 1,528 s each on 16 vCPUs (AMD EPYC, Intel Xeon).", "HSE06 levels in VASP, 4 runs (102 atoms): 160 to 622 s each on 16 vCPUs (AMD EPYC, Intel Xeon).", "r²SCAN optical spectrum in VASP, 4 runs (102 atoms): 637 to 1,105 s each on 16 vCPUs (AMD EPYC, Intel Xeon)."]}